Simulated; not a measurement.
{"formula": "BaZn2(BO3)2", "space_group": "P2_12_12_1", "property": "band gap", "method": {"name": "HSE06, without phonons or spin–orbit coupling, but for the values that name the coupling", "program": "dft"}, "notes": ["HSE06's band edges were sought on its k-mesh, at points where the ground state's bands lie at or near their edges, and where its own levels pointed to a narrower gap. So a place that symmetry doesn't fix is usually taken from those bands, and is only rough.", "Coordinates of k are in the reciprocal axes of the conventional cell."], "structure": {"cell": {"a": 4.922, "b": 9.307, "c": 12.131}, "sites": [["Ba", "4a", 0.0306, 0.1047, 0.271], ["Zn", "4a", 0.0473, 0.1302, 0.6052], ["Zn", "4a", 0.0497, 0.3417, 0.0314], ["B", "4a", 0.0303, 0.166, 0.8337], ["B", "4a", 0.0598, 0.4105, 0.5067], ["O", "4a", 0.0372, 0.8342, 0.9054], ["O", "4a", 0.0867, 0.9386, 0.0861], ["O", "4a", 0.0997, 0.5932, 0.748], ["O", "4a", 0.1219, 0.7495, 0.5926], ["O", "4a", 0.1692, 0.5394, 0.0128], ["O", "4a", 0.1922, 0.8335, 0.3425]], "relaxed_in": "r²SCAN", "starting_structure": "a measured one from the Crystallography Open Database"}, "values": {"band_gap_eV": 5.21, "gap_type": "indirect", "valence_top_at": "near k = (0.42, 0.06, 0.17)", "conduction_bottom_at": "Γ", "least_direct_gap_eV": 5.31, "least_direct_gap_at": "Γ", "band_gap_with_spin_orbit_eV": 5.2}, "ground_state": {"method": "r²SCAN", "program": "dft", "energy_above_hull_meV_per_atom": 5, "band_gap_eV": 3.96, "magnetic_order": "none"}, "notes_on_the_results": {"notes": ["The gap with spin–orbit coupling is HSE06's, less the 0.01 eV that the coupling takes from the gap in r²SCAN on this structure."], "on_the_method": {"known_error": "In our tests on crystals other than halides to which it gave 4 to 6 eV, HSE06 missed 14 measured band gaps by 0.4 eV on average, nearly always too narrow, and 28 edges of absorption by as much, either way."}}, "run_times": {"this_property": ["HSE06 single point with band energies (44 atoms, 8 k-points, bands at 5 k-points): 1.7 min on 16 vCPUs (AMD EPYC).", "r²SCAN+SOC single point with band energies (44 atoms, 16 k-points, with a search for the band edges over many further k-points): 3.8 min on 16 vCPUs (AMD EPYC).", "Together these used 89 vCPU-minutes.", "Of these, the runs added for a study of the band edges with spin–orbit coupling (methods run: r²SCAN+SOC) used 61 vCPU-minutes.", "A calculation may also rest on runs that weren't added for it."]}}